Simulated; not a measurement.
{"formula": "Zr5Ti2In5", "space_group": "C2/m", "property": "relaxed structure and formation energy", "method": {"name": "r²SCAN", "program": "dft", "known_error": "On alloys and other crystals with few anions or none in our tests, it missed measured formation enthalpies by 0.05 eV per atom and volumes by 1.5% on average. Its competing phases and elements may have used any of our builds. Put on one zero, their energies agreed within 0.13 meV per atom in nine of ten, but about one magnetic run in fifty ended in another state."}, "notes": ["The hull is built from a list of measured and predicted phases of these elements, in the same method. Most of those were relaxed by a learned potential and then loosely by DFT, which in a few left the potential's cell as it was.", "In our tests the cohesive energies of 22 transition metals missed by 0.4 eV per atom on average, and a compound carries its elements' errors in proportion.", "The states at the Fermi level are averaged over about 0.1 eV.", "A label such as Zr1 counts that element's sites, in the structure's order.", "The formation energy is relative to ω-Zr (lower in r²SCAN than its usual form), ω-Ti (lower in r²SCAN than its usual form) and tetragonal In.", "Our list of phases has no other structure of this formula, so none was compared.", "r²SCAN can give a metal moments that are too large, or that the real one lacks, and can choose the wrong order."], "caution": "Some of these results are doubtful; see the notes after them.", "structure": {"cell": {"a": 15.265, "b": 3.372, "c": 11.413, "beta": 118.37}, "sites": [["Zr", "2a", 0, 0, 0], ["Zr", "4i", 0.0708, 0, 0.754], ["Zr", "4i", 0.2638, 0, 0.255], ["Ti", "4i", 0.1718, 0, 0.5065], ["In", "2d", 0, 0.5, 0.5], ["In", "4i", 0.3288, 0, -0.0035], ["In", "4i", 0.3949, 0, 0.7323]], "relaxed_in": "r²SCAN", "before_relaxation": {"source": "a calculated one from the Alexandria database", "space_group": "C2/m", "cell": {"a": 15.42, "b": 3.318, "c": 11.814, "beta": 120.76}, "sites": [["Zr", "2a", 0, 0, 0], ["Zr", "4i", 0.0678, 0, 0.7481], ["Zr", "4i", 0.2644, 0, 0.2537], ["Ti", "4i", 0.1699, 0, 0.5035], ["In", "2d", 0, 0.5, 0.5], ["In", "4i", 0.3312, 0, 0.0007], ["In", "4i", 0.3934, 0, 0.7322]]}}, "values": {"formation_energy_eV_per_atom": -0.295, "energy_above_hull_meV_per_atom": 74, "cohesive_energy_eV_per_atom": 4.45, "band_gap_eV": 0.0, "states_at_fermi_level_per_eV_per_atom": 0.48, "unenhanced_sommerfeld_coefficient_mJ_per_K2_per_mol_of_atoms": 1.14, "density_g_per_cm3": 7.23, "volume_Å3_per_atom": 21.54, "magnetic_order": "antiferromagnetic", "kind_of_order_is_decided_in_this_method": true, "net_moment_μB_per_formula_unit": 0.0, "dimensions_of_bonding": 3, "is_polar": false, "nearest_neighbours_Å": {"Ti–In": 2.94, "Zr–Ti": 2.95, "In–In": 2.97, "Zr–In": 3.01}, "neighbours": {"Zr1": "8 In (4 at 3.09 and 4 at 3.18 Å) and 6 Zr (2 at 3.37, 2 at 3.45 and 2 at 3.68 Å)", "Zr2": "6 In (2 at 3.03, 2 at 3.07 and 2 at 3.08 Å), 5 Zr (2 at 3.08, 2 at 3.37 and 1 at 3.45 Å) and 1 Ti at 3.48 Å", "Zr3": "2 Ti at 2.95 Å, 6 In at 3.01 to 3.53 Å and 5 Zr (2 at 3.08, 2 at 3.37 and 1 at 3.68 Å)", "Ti": "5 In (2 at 2.94, 2 at 3.09 and 1 at 3.15 Å), 3 Zr (2 at 2.95 and 1 at 3.48 Å) and 4 Ti (2 at 2.98 and 2 at 3.37 Å)", "In1": "6 Zr (4 at 3.07 and 2 at 3.35 Å), 4 Ti at 3.09 Å and 2 In at 3.37 Å", "In2": "5 In (2 at 2.97, 2 at 3.37 and 1 at 3.61 Å) and 8 Zr (6 at 3.03 to 3.09 and 2 at 3.53 to 3.58 Å)", "In3": "3 Ti (2 at 2.94 and 1 at 3.15 Å), 6 Zr (2 at 3.01, 2 at 3.08 and 2 at 3.18 Å) and 4 In (2 at 3.37, 1 at 3.61 and 1 at 3.69 Å)"}, "lowest_mixture_of_other_formulas": [{"formula": "ZrIn", "space_group": "P4/mmm", "share_of_atoms": 0.556, "formation_energy_eV_per_atom": -0.434, "structure_is_from": "the Materials Project"}, {"formula": "Ti3In", "space_group": "I4/mmm", "share_of_atoms": 0.222, "formation_energy_eV_per_atom": -0.197, "structure_is_from": "the Materials Project"}, {"formula": "Zr5In3", "space_group": "I4/mcm", "share_of_atoms": 0.222, "formation_energy_eV_per_atom": -0.375, "structure_is_by_analogy": true}], "energy_above_that_mixture_meV_per_atom": 74}, "notes_on_the_results": {"notes": ["DFT reaches this structure both by itself and after a learned potential has taken the relaxation's first steps. No distortion of lower symmetry was looked for, except any that an order of spins or orbitals brings, so the crystal may be unstable against one.", "In its magnetic order, a distortion strains the crystal by up to 0.2% and shifts atoms by up to 0.03 Å, which is averaged out in the structure that is given."]}, "run_times": {"relaxation_and_ground_state": ["The learned potential PET-MAD, first guess at the structure, which DFT may not use (12 atoms): 11 s on 4 vCPUs (Intel Xeon).", "r²SCAN single point, 3 runs (12 atoms, spin-polarised): from 28 s (40 k-points) to 36 s (48 k-points) on 4 vCPUs, summing to 98 s.", "r²SCAN single point, 70 runs: from 7 s (12 atoms, 225 k-points, light settings) to 4.8 min (24 atoms, 216 k-points, spin-polarised) on 16 vCPUs, summing to 54 min.", "r²SCAN relaxation, 16 runs: from 10 s (12 atoms, 144 k-points, 2 steps) to 3.7 min (24 atoms, 192 k-points, spin-polarised, 8 steps) on 16 vCPUs (AMD EPYC), summing to 19 min.", "r²SCAN single point, 2 runs (24 atoms, spin-polarised, light settings): 2.1 min (135 k-points) and 3.2 min (108 k-points) on 16 vCPUs (AMD EPYC).", "r²SCAN single point with band energies (24 atoms, 192 k-points, bands at 274 k-points, spin-polarised): 2.5 min on 16 vCPUs (AMD EPYC).", "Together these used 22 vCPU-hours."]}}